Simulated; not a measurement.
{"formula": "LaNiIrGa2", "space_group": "P4/nmm", "property": "relaxed structure and formation energy", "method": {"name": "r²SCAN", "program": "dft", "known_error": "On alloys and other crystals with few anions or none in our tests, it missed measured formation enthalpies by 0.05 eV per atom and volumes by 1.5% on average. Its competing phases and elements may have used any of our builds. Put on one zero, their energies agreed within 0.13 meV per atom in nine of ten, but about one magnetic run in fifty ended in another state."}, "notes": ["A learned potential took the relaxation's first steps, and DFT finished it. No distortion of lower symmetry was looked for, except any that an order of spins or orbitals brings, so the crystal may be unstable against one.", "The values with spin–orbit coupling rest on a further run, with no atom moved. All the others leave it out.", "The hull is built from a list of measured and predicted phases of these elements, in the same method. Most of those were relaxed by a learned potential and then loosely by DFT, which in a few left the potential's cell as it was.", "In our tests the cohesive energies of 22 transition metals missed by 0.4 eV per atom on average, and a compound carries its elements' errors in proportion.", "The states at the Fermi level are averaged over about 0.1 eV.", "A label such as Ga1 counts that element's sites, in the structure's order.", "The formation energy is relative to double hcp La, ferromagnetic fcc Ni, fcc Ir and α-Ga.", "Our list of phases has no other structure of this formula, so none was compared."], "values": {"formation_energy_eV_per_atom": -0.704, "energy_above_hull_meV_per_atom": 2, "cohesive_energy_eV_per_atom": 4.98, "band_gap_eV": 0.0, "states_at_fermi_level_per_eV_per_atom": 0.49, "unenhanced_sommerfeld_coefficient_mJ_per_K2_per_mol_of_atoms": 1.15, "density_g_per_cm3": 9.76, "volume_Å3_per_atom": 18.02, "magnetic_order": "none", "formation_energy_with_spin_orbit_eV_per_atom": -0.697, "band_gap_with_spin_orbit_eV": 0.0, "states_at_fermi_level_with_spin_orbit_per_eV_per_atom": 0.5, "dimensions_of_bonding": 3, "is_polar": false, "nearest_neighbours_Å": {"Ni–Ga": 2.42, "Ir–Ga": 2.51, "La–Ir": 3.21}, "neighbours": {"La": "4 Ir at 3.21 Å, 8 Ga (4 at 3.22 and 4 at 3.30 Å) and 4 Ni at 3.31 Å", "Ni": "5 Ga (1 at 2.42 and 4 at 2.44 Å) and 4 La at 3.31 Å", "Ir": "4 Ga at 2.51 Å, 4 Ir at 3.03 Å and 4 La at 3.21 Å [distorted cuboctahedron]", "Ga1": "4 Ni at 2.44 Å, 4 Ga at 3.03 Å and 4 La at 3.30 Å", "Ga2": "1 Ni at 2.42 Å, 4 Ir at 2.51 Å and 4 La at 3.22 Å"}, "shortest_distances_of_other_pairs_Å": {"Ni–Ni": 3.83}, "lowest_mixture_of_other_formulas": [{"formula": "La2Ir3Ga5", "space_group": "Ibam", "share_of_atoms": 0.571, "formation_energy_eV_per_atom": -0.831, "structure_is_from": "Alexandria"}, {"formula": "LaNi4Ga", "space_group": "Cmmm", "share_of_atoms": 0.257, "formation_energy_eV_per_atom": -0.408, "structure_is_by_analogy": true}, {"formula": "LaIrGa", "space_group": "Pnma", "share_of_atoms": 0.086, "formation_energy_eV_per_atom": -0.853, "structure_is_by_analogy": true}, {"formula": "LaNi2Ga3", "space_group": "Cmcm", "share_of_atoms": 0.086, "formation_energy_eV_per_atom": -0.612, "structure_is_by_analogy": true}], "energy_above_that_mixture_meV_per_atom": 2}, "structure": {"origin_choice": 2, "cell": {"a": 4.287, "c": 9.801}, "sites": [["La", "2c", 0.25, 0.25, 0.2444], ["Ni", "2c", 0.25, 0.25, 0.6198], ["Ir", "2a", 0.75, 0.25, 0], ["Ga", "2b", 0.75, 0.25, 0.5], ["Ga", "2c", 0.25, 0.25, 0.8668]], "relaxed_in": "r²SCAN", "before_relaxation": {"source": "a guess, made by putting other elements into another crystal's structure, and relaxing or resizing it with learned potentials", "space_group": "P4/nmm", "origin_choice": 2, "cell": {"a": 4.292, "c": 9.772}, "sites": [["La", "2c", 0.25, 0.25, 0.2439], ["Ni", "2c", 0.25, 0.25, 0.6183], ["Ir", "2a", 0.75, 0.25, 0], ["Ga", "2b", 0.75, 0.25, 0.5], ["Ga", "2c", 0.25, 0.25, 0.8657]]}}, "notes_on_the_results": {"notes": ["The relaxed crystal is itself among the listed phases, one built by analogy with a form of LaNiRhGa₂.", "No lower state came from starting with parallel or opposed spins."]}, "run_times": {"relaxation_and_ground_state": ["The learned potential PET-OMat, first guess at the structure, which DFT may not use (10 atoms): 9 s on 4 vCPUs (AMD EPYC).", "r²SCAN single point, 8 runs (10 atoms): from 8 s (196 k-points, light settings) to 29 s (192 k-points, spin-polarised, light settings) on 4 vCPUs (AMD EPYC), summing to 2.1 min.", "r²SCAN single point, 4 runs (20 atoms, spin-polarised, light settings): from 13 s (98 k-points) to 20 s (96 k-points) on 16 vCPUs (AMD EPYC), summing to 69 s.", "r²SCAN relaxation (10 atoms, 216 k-points, 5 steps): 20 s on 4 vCPUs (AMD EPYC).", "r²SCAN single point with band energies (10 atoms, 256 k-points, bands at 126 k-points): 9 s on 16 vCPUs (AMD EPYC).", "r²SCAN single point with density of states (10 atoms, 147 k-points, 1,176-point k-mesh for the density of states): 17 s on 4 vCPUs (AMD EPYC).", "r²SCAN+SOC single point with density of states (10 atoms, 147 k-points, 1,176-point k-mesh for the density of states): 33 s on 16 vCPUs (AMD EPYC).", "Together these used 41 vCPU-minutes."]}}